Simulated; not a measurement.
{"formula": "ZnSiN2", "space_group": "Pna2_1", "property": "quasiparticle band gap", "method": {"name": "G₀W₀ from r²SCAN with the DFT code's correction for the incomplete basis and the self-energy's off-diagonal terms, without phonons or spin–orbit coupling, but for the values that name the coupling", "program": "The DFT code, with the basis correction and the off-diagonal terms from", "known_error": "In our tests on 8 compounds of Zn, G₀W₀ from r²SCAN with the basis correction and the self-energy's diagonal alone missed 4 measured band gaps by 0.3 eV on average (by 11% in the median) and by 0.6 at worst, and was too wide in 3 and too narrow in 1. It lay from 0.13 eV below to 1.20 eV above the 4 measured optical gaps, which excitons can lower, and differed from them by 18% in the median. Spin–orbit coupling was included in those tests. This record also has the off-diagonal terms, which usually narrow the gaps of Zn's oxides. With them and with spin–orbit coupling, in 3 compounds of Zn, G₀W₀ from r²SCAN missed 3 measured band gaps by 0.2 eV on average (by 9% in the median) and by 0.3 at worst, and was too wide in 2 and too narrow in 1."}, "notes": ["For the gap with spin–orbit coupling, each band edge is moved as the coupling moves it in r²SCAN.", "Excitons absorb light below this gap: by some tens of meV in a covalent semiconductor, by up to several tenths of an eV in an oxide, and by 1 to 4 eV where molecular ions or separate groups, such as NO₂⁻ or VO₄³⁻, hold them.", "Coordinates of k are in the reciprocal axes of the conventional cell."], "structure": {"cell": {"a": 5.235, "b": 6.254, "c": 5.022}, "sites": [["Zn", "4a", 0.0837, 0.1245, 0], ["Si", "4a", 0.0727, 0.6251, 0.0009], ["N", "4a", 0.0555, 0.5988, 0.3468], ["N", "4a", 0.1077, 0.1519, 0.4055]], "relaxed_in": "r²SCAN", "starting_structure": "a calculated one from the Materials Project"}, "values": {"band_gap_eV": 5.34, "gap_type": "indirect", "valence_top_at": "zone-boundary point k = (0, 0.5, 0.5)", "conduction_bottom_at": "Γ", "least_direct_gap_eV": 5.69, "least_direct_gap_at": "Γ", "numerical_error_eV": 0.25, "quasiparticle_weight_at_valence_top": 0.8, "quasiparticle_weight_at_conduction_bottom": 0.83, "gap_between_the_same_states_in_r²SCAN_eV": 3.87, "gap_between_the_same_states_with_bare_exchange_eV": 12.7, "band_gap_with_spin_orbit_eV": 5.33, "least_direct_gap_with_spin_orbit_eV": 5.69}, "ground_state": {"method": "r²SCAN", "program": "dft", "energy_above_hull_meV_per_atom": 0, "band_gap_eV": 3.87, "magnetic_order": "none"}, "notes_on_the_results": {"notes": ["On 32 k-points, with the screening and the empty bands cut off at 100 eV, G₀W₀'s gap is an unconverged 5.16 eV between the two states that form the edges with the basis correction, but before the bands mix. Extrapolating the mesh, from 16 and 32 points, changes that by −0.01 eV. The DFT code's own correction for the incomplete basis, taken from two further runs on that finer mesh, one without it and one with it and with the program's own choice of bands and screening cutoff, changes it by +0.25 eV. The self-energy's off-diagonal terms, which let the bands mix, are from one more run on that mesh, and change the gap by −0.06 eV. The numerical error is about ±0.25 eV, mostly from the basis. The basis's share of that error isn't measured for this crystal, but is taken as 40% of the correction, and at least 0.25 eV. That of the mixing isn't estimated, and is left out.", "Where r²SCAN mixes Zn's filled 3d levels into the valence top, the off-diagonal terms can undo part of that and raise the top, though no second code has checked by how much.", "The weights Z, the gaps between the same states and any remark on the bands' order are for the states before they mix.", "The compact d levels of Zn converge very slowly with the basis in GW, so where they form a band edge, the gap rests on the DFT code's correction for that basis, and may be off by a few tenths of an eV. Its accuracy isn't established for Zn, where the error may be larger.", "Spin–orbit coupling changes r²SCAN's gap by under 0.02 eV.", "The quasiparticle equation is linearised, but for the off-diagonal terms' effect, which is the difference between its roots with and without them. The weights Z are from the runs without the basis correction.", "The DFT code gives the quasiparticle levels and their correction for the basis, and our own scripts extrapolate them in k-points and interpolate them onto a denser mesh of k-points."]}, "run_times": {"this_property": ["G₀W₀@r²SCAN quasiparticle energies with their ground state, 2 runs (16 atoms, 425 bands, 100 eV screening cutoff): 1.9 min (16 k-points) and 5.1 min (32 k-points) on 4 vCPUs (AMD EPYC).", "r²SCAN single point with band energies (16 atoms, 72 k-points, bands at 7 k-points): 8 s on 4 vCPUs (AMD EPYC).", "G₀W₀@r²SCAN quasiparticle energies without the basis correction, with their ground state (16 atoms, 32 k-points, 425 bands, 100 eV screening cutoff): 85 s on 4 vCPUs (Intel Xeon).", "G₀W₀@r²SCAN quasiparticle energies with the basis correction, with their ground state (16 atoms, 32 k-points, 281 bands, 101 eV screening cutoff): 1.7 min on 4 vCPUs (Intel Xeon).", "G₀W₀@r²SCAN quasiparticle energies with the basis correction and off-diagonal terms, with their ground state (16 atoms, 32 k-points, 281 bands, 101 eV screening cutoff): 2.3 min on 4 vCPUs (Intel Xeon).", "r²SCAN+SOC single point with band energies (16 atoms, 72 k-points, with a search for the band edges): 2.3 min on 16 vCPUs (AMD EPYC).", "Together these used 87 vCPU-minutes."]}}